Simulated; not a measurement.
{"formula": "ScHfPSe", "space_group": "R3m", "property": "electric field gradients and quadrupole couplings", "method": {"name": "r²SCAN", "program": "dft", "known_error": "In our tests on 74 crystals, 83 quadrupole couplings of various elements lay typically 10% from the measured ones, and within 25% four times in five, though small ones can be far off."}, "notes": ["The gradients are for atoms at rest. Vzz is the tensor's principal value of largest size. A coupling is the size of eQVzz/h, for the isotope's tabulated quadrupole moment Q (Stone, IAEA, INDC(NDS)-0833, 2021).", "Spin–orbit coupling is left out, which can move the gradients at and beside Hf. In our tests it moved some heavy elements' by next to nothing, and Bi's in Bi₂Se₃ by over half."], "caution": "Some of these results are doubtful; see the notes after them.", "values": {"sites": {"Sc": {"Vzz_1e21_V_per_m2": 0.34, "asymmetry": 0.0, "Vzz_axis": "along c", "isotope": "45Sc", "quadrupole_coupling_size_MHz": 1.79, "highest_NQR_line_MHz": 0.383}, "Hf": {"Vzz_1e21_V_per_m2": 0.15, "asymmetry": 0.0, "isotope": "177Hf", "quadrupole_coupling_size_MHz": 12.4, "highest_NQR_line_MHz": 2.66}, "P": {"Vzz_1e21_V_per_m2": 0.48, "asymmetry": 0.0}, "Se": {"Vzz_1e21_V_per_m2": 3.19, "asymmetry": 0.0}}}, "structure": {"cell": {"a": 3.7, "c": 19.572}, "sites": [["Sc", "3a", 0, 0, 0], ["Hf", "3a", 0, 0, 0.1898], ["P", "3a", 0, 0, 0.5933], ["Se", "3a", 0, 0, 0.7649]], "relaxed_in": "r²SCAN", "starting_structure": "a calculated one from the Alexandria database"}, "ground_state": {"method": "r²SCAN", "program": "dft", "energy_above_hull_meV_per_atom": 101, "magnetic_order": "none"}, "notes_on_the_results": {"notes": ["At Hf, P and Se, a coarser mesh of k-points may change the gradient by up to a quarter, or by 0.04 × 10²¹ V/m² where it is small."]}, "run_times": {"this_property": ["r²SCAN single point with electric field gradients (4 atoms, 13,500 k-points): 32 s on 16 vCPUs (AMD EPYC).", "r²SCAN single point with electric field gradients (4 atoms, 5,324 k-points): 39 s on 4 vCPUs (AMD EPYC).", "Together these used 11 vCPU-minutes."]}}